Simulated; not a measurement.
{"formula": "Sr3Fe2O5", "space_group": "Immm", "property": "effective masses", "method": {"name": "r²SCAN+U without spin–orbit coupling or phonons, as the bare bands' conductivity masses, averaged over each edge's carriers at 300 K", "program": "The DFT code and BoltzTraP2 26.3.1", "known_error": "We have no test on magnets, whose masses depend strongly on the functional and the U."}, "notes": ["A carrier's mass is the harmonic mean over directions.", "The distance to the next band is the least at one k-point, among the states within 0.1 eV of the edge.", "The moments are held in their order, which a real crystal may have lost at 300 K. Another order, even of nearly the same energy, can halve or double a heavy mass.", "Values are capped at 50 mₑ. A heavier mass is only rough, and the interpolation's noise can make it far too light.", "These masses can depend strongly on the U, and with the same U two codes differed by a quarter in one of our tests. Real carriers in such a crystal may hop as small polarons, which are left out.", "The remaining notes are on the crystal's structure and ground state.", "In our tests on oxides, the gap in r²SCAN with a U missed measured ones by 0.5 eV on average, and was about as often too wide as too narrow.", "r²SCAN+U can choose the wrong magnetic order, or give one to a crystal that really has none."], "caution": "The crystal's structure or ground state is in some doubt; see the notes after the results.", "values": {"electron_mass_mₑ": 0.55, "electron_masses_by_direction_mₑ": {"along a": 0.24, "along b": 0.75, "along c": "over 50"}, "electron_density_of_states_mass_mₑ": 1.4, "effective_density_of_conduction_states_at_300_K_per_cm3": 4.1e+19, "distance_to_the_next_conduction_band_of_its_spin_eV": 0.96, "hole_mass_mₑ": 1.9, "hole_masses_by_direction_mₑ": {"along b": 0.7, "along c": 7.5, "along a": "over 50"}, "hole_density_of_states_mass_mₑ": 8.7, "effective_density_of_valence_states_at_300_K_per_cm3": 6.5e+20, "distance_to_the_next_valence_band_of_its_spin_eV": 0.0}, "structure": {"cell": {"a": 3.501, "b": 3.971, "c": 20.941}, "sites": [["Sr", "2a", 0, 0, 0], ["Sr", "4i", 0, 0, 0.1878], ["Fe", "4i", 0, 0, 0.4036], ["O", "2c", 0.5, 0.5, 0], ["O", "4i", 0, 0, 0.3073], ["O", "4j", 0.5, 0, 0.0956]], "relaxed_in": "r²SCAN+U (U = 2.5 eV on Fe)", "starting_structure": "a calculated one from the Materials Project"}, "ground_state": {"method": "r²SCAN+U", "program": "dft", "energy_above_hull_meV_per_atom": 15, "magnetic_order": "antiferromagnetic"}, "notes_on_the_results": {"notes": ["Electrons: 0.24 mₑ along a, 0.75 along b and 520 along c, with a harmonic mean of 0.55. Their density-of-states mass, with all bands and valleys, is 1.38 mₑ. At the edge's own wavevector, the next band of its spin lies 1.02 eV higher. Among the states within 0.1 eV of the edge, that vertical distance falls to about 0.96 eV.", "Holes: 0.70 mₑ along b, 7.52 along c and 73 along a, with a harmonic mean of 1.91. Their density-of-states mass, with all bands and valleys, is 8.73 mₑ. At the edge's own wavevector, the next band of its spin lies 0.13 eV lower. Among the states within 0.1 eV of the edge, that vertical distance falls to zero.", "The magnetic cell is twice as large as the crystal's primitive cell. That folds the bands, so the next band can be the same one, brought from another wavevector.", "The remaining notes are on the crystal's structure and ground state.", "The lowest calculated mixture of competing phases rests on the fitted energy of Fe, with which that metal's compounds are usually off by 0.1 eV for each of its atoms, and seldom by over 0.3. Alloys and other metal-rich compounds of Fe are left out in r²SCAN+U, and one of them might lower the mixture."]}, "run_times": {"this_property": ["r²SCAN+U single point with band energies, 6 runs (20 atoms, 162 k-points, spin-polarised): from 20 s (bands at 1 k-point) to 1.8 min (bands at 320 k-points) on 16 vCPUs, summing to 5.6 min.", "BoltzTraP2, band interpolation and Boltzmann transport (20 atoms, 6 bands, 577 irreducible k-points): 8 s on 4 vCPUs (AMD EPYC).", "Together these used 90 vCPU-minutes."]}}